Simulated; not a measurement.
{"formula": "Ni5Rh6Ga", "space_group": "Immm", "property": "magnetic ground state among collinear orders", "method": {"name": "r²SCAN", "program": "dft", "known_error": "On metals of V to Ni other than oxides and halides in our tests, it told rightly whether a magnet has a net moment or is an antiferromagnet in 82 of 96, made strong magnets' net moments 14% too large on average, and gave moments to 13 of 22 that have no magnetic order. Its competing phases and elements may have used any of our builds. Put on one zero, their energies agreed within 0.13 meV per atom in nine of ten, but about one magnetic run in fifty ended in another state."}, "notes": ["The moments are spins alone, and a site's is that within a sphere whose radius is about 0.4 of its atom's shortest bond.", "A label such as Ni1 counts that element's sites, in the structure's order.", "Moments that are too large can reverse the polarisation's sign, as they do in iron.", "In our tests r²SCAN made most magnetic metals' net moments too large, a few by over half. A weak moment can be several times too large, and even a large one may not be real."], "caution": "Some of these results are doubtful; see the notes after them.", "structure": {"cell": {"a": 3.769, "b": 7.093, "c": 11.354}, "sites": [["Ni", "2a", 0, 0, 0], ["Ni", "4i", 0, 0, 0.3255], ["Ni", "4j", 0.5, 0, 0.167], ["Rh", "4h", 0, 0.2518, 0.5], ["Rh", "8l", 0, 0.2502, 0.1674], ["Ga", "2d", 0.5, 0, 0.5]], "relaxed_in": "r²SCAN", "starting_structure": "a calculated one from the Alexandria database"}, "values": {"magnetic_order": "ferromagnetic", "kind_of_order_is_decided_in_this_method": true, "net_moment_μB_per_formula_unit": 8.99, "magnetisation_T": 0.69, "site_moments_μB": {"Ni1": 1.03, "Ni2": 0.96, "Ni3": 1.01, "Rh1": 0.69, "Rh2": 0.78, "Ga": -0.04}, "spin_polarisation_at_fermi_level_percent": -48, "list_of_orders": [{"order": "parallel spins", "energy_meV_per_magnetic_atom": 0}, {"order": "no moments", "energy_meV_per_magnetic_atom": 44}]}, "ground_state": {"method": "r²SCAN", "program": "dft", "energy_above_hull_meV_per_atom": 71}, "notes_on_the_results": {"notes": ["By their coarse meshes of k-points, the list's energies can be several meV off.", "The polarisation is averaged over about 0.1 eV, and is negative since it favours the minority spin.", "This is the lowest state found from 12 collinear starts. The list's distances and energies, per Ni or Rh atom, are from rougher runs with fewer k-points, on the structure relaxed from parallel spins. With the two compared states relaxed and with the full k-points, the best other state lies 33 meV per Ni or Rh atom higher.", "The ground state leaves out spin–orbit coupling, which is strong on Rh, and can change or remove the moments, and with them the order and any gap."]}}